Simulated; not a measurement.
{"material": "amorphous Ge₃₉Se₅₃S₈", "family": "infrared chalcogenide glasses", "design": {"base": "Se", "second": "Ge", "second_percent": 39, "third": "S", "third_percent": 8, "fourth": null, "fourth_percent": 0}, "nominal_atomic_percent": {"Ge": 39.0, "S": 8.0, "Se": 53.0}, "method": "One cell of this glass, which learned potentials quenched from the melt and DFT then relaxed. One cell's values scatter about the glass's. The melts were cooled under a load, which was chosen to bring six trial glasses near their measured densities. So fast a quench leaves more disorder than a real glass has, and the composition may really crystallise or unmix. VASP then calculated the cells in r²SCAN+rVV10 at one k-point, without spin. A learned potential proposes how the ions follow a strain or a field, and directions in which it slides are pinned. That can leave one cell's modulus a fifth too high. The moduli are Voigt's averages, an upper bound. Neighbours are counted within 0.4 Å of the sum of their covalent radii but not across four-membered rings, and their means are over the atoms. The mean bond length averages each kind of bond's median. The formation energy is from the elements' crystals and molecules, with no correction. The electrons' responses are plain r²SCAN's. The spectrum is of independent electrons on a finer mesh, with the empty bands raised by HSE06's shift. Tauc's line is fitted where α is 100,000 to 400,000 per cm. The index is at 1550 nm, from that spectrum alone. The index leaves out the defects' absorption, below the Tauc gap or under 0.25 eV in r²SCAN. A nearly gapless cell's index can be a fifth from the others'.", "check_against_measurements": {"summary": "Against measurements on chalcogenide films and glasses, this method's mean error, and its root-mean-square error in a change, were: density 3% low and 4% (32 cases, and 1 with no value); Young's modulus 14% low and 20% (32 cases); index 7% high and 11% (18 cases); dielectric constant κ 4% high and 24% (8 cases, and 2 with no value); Tauc gap 22% low and 29% (27 cases). Over amorphous materials of all sorts, they were 1% high and 2% for 50 bond lengths, and 1% high and 13% for 53 coordination numbers. Between like materials the Tauc gap did no better than predicting no change. There were too few cases to judge dielectric constant κ. No formation energy or thermal conductivity was compared.", "properties": {"density": {"bar": "met", "least_change_taken_as_resolved": "10%"}, "Young's modulus": {"bar": "missed, with an error in a change of 20%, against a bar of 13% and 44% for predicting no change", "least_change_taken_as_resolved": "22%"}, "refractive index": {"bar": "missed, with an error in a change of 11%, against a bar of 3.5% and 22% for predicting no change", "least_change_taken_as_resolved": "13%"}, "mean bond length": {"bar": "missed, with an error in a change of 2.7% among films, against a bar of 2% and 22% for predicting no change", "least_change_taken_as_resolved": "4%"}, "mean coordination number": {"bar": "missed, with an error in a change of 13% (15% among films), against a bar of 10% and 69% for predicting no change", "least_change_taken_as_resolved": "17%"}}, "failed": {"Tauc gap, between like materials": "an error in a change of 29%, against a bar of 9% and 24% for predicting no change"}}, "atoms_in_the_cell": {"Ge": 39, "S": 8, "Se": 53}, "density_g_per_cm3": 4.336, "youngs_modulus_gpa": 25.596, "mean_coordination": 2.7, "mean_bond_length_angstrom": 2.384, "formation_energy_ev_per_atom": -0.197, "static_dielectric_constant": 12.671, "refractive_index": 2.732, "tauc_gap_ev": 1.433, "bulk_modulus_gpa": 18.948, "shear_modulus_gpa": 10.039, "electronic_dielectric_constant": 7.2, "hse06_gap_between_levels_at_gamma_ev": 1.568, "failures": [], "structure_from_the_learned_potential": {"cubic_cell_side_angstrom": 14.048, "positions_angstrom": {"Ge": [[3.157, 6.042, 2.212], [6.935, 9.712, 12.478], [9.414, 2.714, 12.874], [3.639, 3.65, 0.073], [0.98, 8.157, 0.41], [4.63, 1.759, 1.546], [3.305, 0.418, 12.405], [0.503, 10.273, 3.288], [7.424, 6.225, 11.352], [6.942, 12.086, 4.159], [7.878, 8.89, 4.864], [13.455, 9.982, 6.746], [1.373, 4.974, 7.897], [3.426, 2.038, 7.241], [11.593, 1.912, 9.962], [4.799, 0.618, 3.85], [5.359, 13.025, 7.743], [3.557, 12.148, 3.962], [9.813, 10.072, 10.753], [12.815, 8.965, 11.966], [11.836, 2.752, 2.02], [13.74, 7.967, 8.153], [6.108, 13.089, 0.016], [5.326, 6.273, 4.351], [1.369, 3.032, 3.962], [8.859, 13.916, 6.895], [6.92, 2.755, 12.394], [4.487, 4.787, 9.64], [12.059, 1.517, 5.36], [9.747, 7.668, 13.681], [9.824, 3.798, 7.626], [10.548, 7.724, 6.855], [12.564, 0.806, 13.189], [9.945, 4.003, 1.035], [1.477, 6.474, 11.113], [4.42, 11.919, 11.155], [13.44, 13.527, 2.461], [11.441, 12.14, 9.073], [8.737, 5.478, 4.29]], "S": [[8.789, 10.88, 4.29], [3.156, 7.735, 0.769], [12.753, 11.624, 3.441], [0.16, 6.348, 6.637], [4.035, 2.604, 9.343], [10.738, 3.548, 11.212], [11.785, 11.416, 11.14], [8.449, 3.878, 2.76]], "Se": [[13.357, 2.771, 0.204], [5.432, 5.371, 2.165], [9.084, 7.593, 3.313], [6.588, 8.303, 10.582], [3.733, 5.889, 11.671], [12.195, 3.164, 8.052], [5.54, 14.026, 11.54], [3.565, 5.906, 7.777], [12.856, 3.631, 4.025], [0.757, 10.025, 13.103], [5.667, 11.388, 6.063], [0.396, 4.705, 10.027], [10.961, 6.135, 1.07], [9.768, 6.491, 11.616], [7.56, 8.407, 0.336], [1.225, 0.539, 3.568], [11.3, 0.548, 2.894], [2.11, 11.284, 1.986], [7.258, 0.334, 4.138], [3.105, 13.769, 7.514], [8.26, 8.234, 7.118], [0.029, 6.429, 13.041], [10.228, 0.503, 13.315], [1.153, 2.761, 7.005], [13.347, 12.201, 7.641], [1.317, 8.472, 9.789], [13.457, 0.864, 10.967], [11.685, 9.178, 5.348], [2.29, 2.474, 12.405], [6.871, 5.097, 5.718], [9.608, 10.961, 8.334], [2.936, 6.382, 4.549], [11.206, 9.473, 13.836], [11.557, 7.486, 8.987], [9.618, 2.113, 5.779], [8.193, 11.599, 11.993], [2.198, 12.756, 11.205], [6.891, 1.586, 0.659], [6.726, 5.087, 13.294], [4.468, 2.633, 5.186], [1.408, 10.069, 5.487], [13.861, 8.109, 2.49], [1.687, 4.323, 1.514], [3.664, 13.73, 0.596], [13.671, 13.024, 0.139], [5.21, 11.055, 9.151], [6.88, 4.849, 9.475], [4.706, 10.483, 13.021], [10.673, 5.464, 5.809], [10.11, 0.135, 9.306], [6.857, 0.724, 8.111], [5.492, 11.447, 2.445], [5.55, 8.618, 4.561]]}}, "structure_relaxed_by_dft": {"cubic_cell_side_angstrom": 14.071, "positions_angstrom": {"Ge": [[3.103, 6.076, 2.229], [6.991, 9.755, 12.494], [9.382, 2.716, 12.847], [3.646, 3.666, 0.169], [0.953, 8.174, 0.363], [4.579, 1.768, 1.652], [3.323, 0.443, 12.499], [0.473, 10.255, 3.274], [7.478, 6.258, 11.383], [6.935, 12.079, 4.159], [7.895, 8.887, 4.833], [13.432, 9.929, 6.757], [1.392, 4.943, 7.932], [3.481, 2.079, 7.269], [11.631, 1.863, 9.936], [4.743, 0.618, 3.975], [5.412, 13.087, 7.761], [3.523, 12.073, 3.989], [9.875, 10.073, 10.824], [12.795, 9.064, 11.903], [11.775, 2.742, 2.055], [13.736, 7.913, 8.142], [6.221, 13.233, 0.033], [5.32, 6.293, 4.35], [1.351, 3.009, 3.978], [8.715, 14.014, 6.505], [6.85, 2.832, 12.44], [4.521, 4.808, 9.676], [12.059, 1.516, 5.469], [9.817, 7.691, 13.707], [9.824, 3.82, 7.664], [10.53, 7.709, 6.857], [12.536, 0.797, 13.209], [9.899, 4.014, 1.031], [1.483, 6.477, 11.131], [4.481, 11.981, 11.215], [13.426, 13.541, 2.457], [11.511, 12.135, 9.103], [8.734, 5.493, 4.286]], "S": [[8.794, 10.868, 4.223], [3.128, 7.772, 0.769], [12.753, 11.62, 3.427], [0.184, 6.296, 6.638], [4.081, 2.615, 9.39], [10.694, 3.502, 11.136], [11.862, 11.472, 11.219], [8.386, 3.912, 2.754]], "Se": [[13.293, 2.765, 0.224], [5.386, 5.378, 2.167], [9.129, 7.594, 3.294], [6.686, 8.342, 10.591], [3.763, 5.937, 11.673], [12.22, 3.188, 8.026], [5.584, 0.031, 11.623], [3.575, 5.896, 7.806], [12.867, 3.6, 4.053], [0.771, 10.028, 13.053], [5.755, 11.409, 6.117], [0.407, 4.693, 10.062], [10.978, 6.138, 1.099], [9.836, 6.458, 11.667], [7.638, 8.467, 0.342], [1.196, 0.525, 3.556], [11.273, 0.526, 2.921], [2.121, 11.231, 1.993], [7.333, 0.307, 4.096], [3.159, 13.828, 7.555], [8.246, 8.263, 7.109], [0.053, 6.402, 13.054], [10.19, 0.49, 13.31], [1.174, 2.723, 7.075], [13.413, 12.142, 7.662], [1.293, 8.46, 9.766], [13.506, 0.896, 11.013], [11.669, 9.155, 5.343], [2.335, 2.506, 12.491], [6.882, 5.158, 5.736], [9.719, 10.888, 8.386], [2.938, 6.425, 4.578], [11.284, 9.498, 13.873], [11.556, 7.384, 8.971], [9.591, 2.218, 5.723], [8.241, 11.643, 11.97], [2.248, 12.799, 11.265], [6.869, 1.699, 0.696], [6.755, 5.167, 13.331], [4.534, 2.706, 5.249], [1.353, 9.969, 5.482], [13.837, 8.108, 2.445], [1.62, 4.345, 1.576], [3.746, 13.716, 0.641], [13.64, 13.027, 0.129], [5.273, 11.135, 9.203], [6.918, 4.836, 9.525], [4.757, 10.487, 13.04], [10.665, 5.462, 5.805], [10.217, 0.103, 9.224], [6.899, 0.799, 7.99], [5.452, 11.476, 2.47], [5.561, 8.641, 4.52]]}}, "run_times": ["melt and quench on a learned NEP in LAMMPS, and an anneal on PET-MAD-S 1.6, 6 runs (100 atoms): 791 to 1,553 s each on 4 vCPUs (AMD EPYC).", "r²SCAN+rVV10 relaxation in VASP, 6 runs (100 atoms): 413 to 3,559 s each on 16 vCPUs (AMD EPYC).", "r²SCAN response to a field in VASP, 4 runs (100 atoms): 1,099 to 2,267 s each on 16 vCPUs (AMD EPYC, Intel Xeon).", "r²SCAN+rVV10 force constants in VASP, 4 runs (100 atoms): 463 to 711 s each on 16 vCPUs (AMD EPYC).", "r²SCAN+rVV10 elastic constants in VASP, 6 runs (100 atoms): 854 to 1,488 s each on 16 vCPUs (AMD EPYC, Intel Xeon).", "HSE06 levels in VASP, 4 runs (100 atoms): 123 to 254 s each on 16 vCPUs (AMD EPYC).", "r²SCAN optical spectrum in VASP, 4 runs (100 atoms): 402 to 1,137 s each on 16 vCPUs (AMD EPYC, Intel Xeon)."]}